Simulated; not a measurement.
{"material": "Zr₂Rh on InGaP₂(110)", "family": "metallic compounds on III–V and II–VI semiconductors", "design": {"semiconductor": "InGaP2", "face": "(110)", "contact": "Zr2Rh"}, "name": "Zr₂Rh on InGaP₂(110)", "semiconductor": "InGaP2", "semiconductor_face": "(110)", "contact": "Zr2Rh", "contact_structure": "relaxed from COD 1524522", "contact_space_group": "I4/mcm", "spin": "none, so any magnetic order is left out", "terminating_element": null, "segregated_element": null, "method": "Periodic cells of alternating semiconductor and contact, each with two interfaces and its own orientation of the contact, which takes the strain. The learned potential PET-MAD chose each cell's endings and arrangement. Our DFT code then relaxed all but the semiconductor's middle in r²SCAN (PAW, 480 eV). A barrier joins r²SCAN's Fermi level to the bulk's HSE06 band edges through the electrostatic potential in that middle, with spin–orbit coupling in the valence edge. It and the interface energy are means of the cell's two interfaces. The interface energy is against the bulk semiconductor and the strained contact, whose strain energy is the learned potential's, at the chemical potentials given, which are in the middle of any range that is left free, and against the pure element for any added atoms. That with no reservoir has each cell at the potentials that favour it least, of those that the two crystals allow with the difference between the two mixed elements held as given. A relaxation has settled once its forces are under 0.12 eV/Å and the next step promises under 0.03 eV, or once they are under 0.35 eV/Å and two steps have gained under 0.03 eV.", "check_against_measurements": {"summary": "This method failed its comparison with measurements on such contacts. Against 47 published barriers of cleanly laid contacts on III–V crystals, nearly all pure metals and two on an antimony-covered face, it was 0.30 eV off (root mean square), and 0.19 eV too low on average. The difference between two contacts on one crystal was 0.22 eV off, which is worse than the 0.17 eV of predicting none, though the difference between two semiconductors under one metal did beat that. These compounds, the ordered alloys and interface energies are unchecked. So these values are this method's, and aren't known to be a real contact's.", "properties": {}}, "notes": ["every interface is clean and at 0 K; the search lets the outer 3 to 4 Å of each crystal mix, which for a reactive metal can take up most or all of the contact, as that may be only 11 Å thick", "the search is short and can miss the lowest arrangement, and the barriers have no image lowering or band bending", "the k-mesh is shifted to leave out the zone's centre, so states at a band's very edge aren't sampled; a negative barrier means that the Fermi level lies in the band, and its size is rough", "VASP supplied the band edges' small steps from the k-mesh to the true extrema, and the spin–orbit shift", "the two mixed elements' chemical potentials differ as the energies of formation of InP and GaP do, or as nearly as the contact allows", "InGaP₂ is an ordered crystal, which stands for the alloy with equal parts"], "caution": "Some of these results are doubtful; see the notes after them.", "electron_barrier_eV": 0.74, "hole_barrier_eV": 1.0, "hse06_band_gap_eV": 1.73, "interface_energy_J_per_m2": -0.46, "interface_energy_with_no_reservoir_J_per_m2": -0.28, "values_are": "means over the cells", "cells_without_a_result": 0, "barrier_standard_error_eV": 0.07, "barrier_standard_error_is": "from the 0.14 eV by which such a contact's cells usually scatter", "chemical_potentials_against_the_elements_eV": {"In": -0.35, "Ga": -0.64, "P": -0.35, "Zr": -0.44, "Rh": -0.89}, "cells": [{"contact_face": "(101)", "contact_strains_percent": [6.2, -3.7], "area_angstrom2": 114.3, "formula": "Ga37In35P74Rh22Zr48", "electron_barrier_eV": 0.79, "hole_barrier_eV": 0.94, "interface_energy_J_per_m2": -0.56, "k_mesh": [6, 2, 1], "largest_force_eV_per_angstrom": 0.048, "relaxation_settled": true, "thickest_mixed_layer_angstrom": 4.1, "contact_atoms": 70, "contact_atoms_over_3.6_angstrom_from_the_semiconductors": 20, "structure_from_the_learned_potential": {"lattice_angstrom": [[0.0, 5.714, 0.0], [-20.01, 0.0, 0.0], [1.632, -1.188, 40.678]], "species": ["Rh", "Zr", "Zr", "P", "Zr", "P", "Rh", "Rh", "Zr", "Zr", "Zr", "Zr", "Zr", "Rh", "Rh", "P", "P", "Zr", "Zr", "P", "Rh", "Zr", "Zr", "Zr", "Ga", "In", "Ga", "Ga", "Zr", "Zr", "In", "In", "P", "In", "In", "P", "P", "P", "Ga", "P", "P", "P", "P", "P", "Ga", "P", "Ga", "Ga", "Ga", "Ga", "In", "In", "In", "In", "In", "P", "P", "P", "P", "P", "Ga", "P", "Ga", "P", "Ga", "P", "Ga", "P", "Ga", "P", "P", "In", "P", "In", "P", "In", "P", "In", "P", "In", "Ga", "P", "Ga", "P", "Ga", "P", "Ga", "P", "Ga", "P", "P", "In", "P", "In", "P", "In", "P", "In", "P", "In", "Ga", "P", "Ga", "P", "Ga", "P", "Ga", "P", "Ga", "P", "P", "In", "P", "In", "P", "In", "P", "In", "P", "In", "Ga", "P", "Ga", "P", "Ga", "P", "Ga", "P", "Ga", "P", "P", "P", "P", "P", "P", "In", "In", "In", "In", "In", "Ga", "Ga", "Ga", "Ga", "Ga", "P", "P", "P", "P", "P", "Ga", "In", "P", "P", "P", "In", "In", "In", "Zr", "In", "P", "P", "Zr", "Zr", "Zr", "P", "P", "Ga", "Zr", "Zr", "Rh", "Rh", "Rh", "P", "Zr", "P", "Zr", "Zr", "Ga", "Rh", "Zr", "Zr", "Zr", "Zr", "Rh", "Rh", "Rh", "Zr", "Rh", "Zr", "Zr", "Zr", "Zr", "Zr", "Zr", "Zr", "Rh", "Rh", "Rh", "Rh", "Zr", "Zr", "Zr", "Zr", "Zr", "Zr", "Zr", "Zr", "Rh", "Rh", "Rh", "Rh", "Zr", "Zr", "Zr", "Zr"], "cartesian_positions_angstrom": [[-0.799, 0.264, -18.823], [-15.106, 5.232, -17.402], [-10.27, 4.267, -17.236], [-19.22, 3.456, -17.162], [-5.346, 2.632, -16.874], [-4.535, 5.195, -16.953], [-9.593, 1.291, -16.742], [-14.556, 2.384, -16.988], [-0.214, 1.134, -16.494], [-7.307, 5.527, -16.422], [-12.322, 1.012, -16.419], [-17.168, 1.924, -16.564], [-1.954, 4.042, -16.332], [-2.979, 0.858, -15.779], [-17.616, 5.088, -15.869], [-15.628, 3.684, -15.253], [-10.59, 2.751, -15.148], [-12.999, 3.941, -14.971], [-7.914, 2.877, -14.688], [-19.847, 4.872, -14.871], [-5.393, 1.62, -14.437], [-4.808, 4.731, -14.355], [-15.219, 0.672, -14.378], [-10.015, 5.288, -14.125], [-2.977, 2.603, -14.084], [-19.893, 2.497, -13.697], [-7.364, 5.968, -13.701], [-12.53, 0.68, -13.607], [-1.836, 5.787, -13.288], [-18.327, 5.644, -12.934], [-17.051, 2.655, -12.779], [-10.241, 2.188, -12.386], [-11.911, 4.316, -12.217], [-14.02, 2.65, -12.18], [-5.97, 2.757, -12.113], [-8.125, 4.365, -12.138], [-15.871, 4.873, -12.167], [-3.824, 4.462, -11.84], [-2.068, 2.823, -11.708], [-0.218, 4.418, -11.653], [-17.991, 1.344, -10.256], [-6.042, 1.302, -10.05], [-10.0, 1.227, -10.033], [-13.956, 1.319, -10.004], [-12.008, 5.627, -10.079], [-1.999, 1.353, -9.905], [-8.034, 5.628, -10.026], [-15.999, 5.759, -9.961], [-4.016, 5.775, -9.896], [-19.969, 5.79, -9.784], [-17.981, 2.801, -8.105], [-10.014, 2.816, -8.043], [-6.022, 2.835, -8.014], [-13.979, 2.862, -8.004], [-2.014, 2.943, -7.933], [-11.986, 4.399, -8.03], [-8.01, 4.381, -8.012], [-16.004, 4.39, -8.022], [-4.04, 4.42, -7.965], [-19.966, 4.388, -7.917], [-16.008, 0.0, -6.003], [-18.009, 1.308, -6.003], [-12.006, 0.0, -6.003], [-14.007, 1.308, -6.003], [-8.004, 0.0, -6.003], [-10.005, 1.308, -6.003], [-4.002, 0.0, -6.003], [-6.003, 1.308, -6.003], [0.0, 0.0, -6.003], [-2.001, 1.308, -6.003], [-16.008, 4.406, -4.002], [-18.009, 2.857, -4.002], [-12.006, 4.406, -4.002], [-14.007, 2.857, -4.002], [-8.004, 4.406, -4.002], [-10.005, 2.857, -4.002], [-4.002, 4.406, -4.002], [-6.003, 2.857, -4.002], [0.0, 4.406, -4.002], [-2.001, 2.857, -4.002], [-16.008, 0.0, -2.001], [-18.009, 1.308, -2.001], [-12.006, 0.0, -2.001], [-14.007, 1.308, -2.001], [-8.004, 0.0, -2.001], [-10.005, 1.308, -2.001], [-4.002, 0.0, -2.001], [-6.003, 1.308, -2.001], [0.0, 0.0, -2.001], [-2.001, 1.308, -2.001], [-16.008, 4.406, 0.0], [-18.009, 2.857, 0.0], [-12.006, 4.406, 0.0], [-14.007, 2.857, 0.0], [-8.004, 4.406, 0.0], [-10.005, 2.857, 0.0], [-4.002, 4.406, 0.0], [-6.003, 2.857, 0.0], [0.0, 4.406, 0.0], [-2.001, 2.857, 0.0], [-16.008, 0.0, 2.001], [-18.009, 1.308, 2.001], [-12.006, 0.0, 2.001], [-14.007, 1.308, 2.001], [-8.004, 0.0, 2.001], [-10.005, 1.308, 2.001], [-4.002, 0.0, 2.001], [-6.003, 1.308, 2.001], [0.0, 0.0, 2.001], [-2.001, 1.308, 2.001], [-16.008, 4.406, 4.002], [-18.009, 2.857, 4.002], [-12.006, 4.406, 4.002], [-14.007, 2.857, 4.002], [-8.004, 4.406, 4.002], [-10.005, 2.857, 4.002], [-4.002, 4.406, 4.002], [-6.003, 2.857, 4.002], [0.0, 4.406, 4.002], [-2.001, 2.857, 4.002], [-16.008, 0.0, 6.003], [-18.009, 1.308, 6.003], [-12.006, 0.0, 6.003], [-14.007, 1.308, 6.003], [-8.004, 0.0, 6.003], [-10.005, 1.308, 6.003], [-4.002, 0.0, 6.003], [-6.003, 1.308, 6.003], [0.0, 0.0, 6.003], [-2.001, 1.308, 6.003], [-7.989, 4.336, 7.844], [-16.025, 4.342, 7.929], [-3.982, 4.403, 7.996], [-20.021, 4.397, 8.015], [-12.053, 4.444, 8.078], [-10.056, 2.936, 7.933], [-5.974, 2.835, 8.026], [-14.001, 2.82, 8.068], [-18.045, 2.826, 8.042], [-1.995, 2.808, 8.085], [-8.105, 5.626, 9.75], [-16.014, 5.646, 9.855], [-4.077, 5.668, 9.994], [-11.935, 5.818, 10.058], [-19.984, 5.659, 10.022], [-9.974, 1.372, 9.886], [-6.128, 1.283, 10.041], [-14.027, 1.245, 10.116], [-1.999, 1.262, 10.153], [-17.997, 1.297, 10.088], [-8.965, 4.29, 11.672], [-4.332, 3.912, 11.996], [-15.815, 4.404, 11.865], [-19.805, 4.531, 12.137], [-11.172, 5.334, 12.602], [-1.69, 2.553, 12.386], [-17.97, 2.539, 12.427], [-14.84, 2.023, 12.454], [-5.895, 1.288, 12.635], [-9.631, 1.749, 12.435], [-7.656, 5.406, 13.339], [-3.843, 5.886, 13.7], [-13.739, 4.843, 13.438], [-17.518, 5.362, 13.627], [-1.192, 5.389, 14.269], [-11.987, 3.212, 14.209], [-6.587, 2.721, 14.65], [-1.011, 2.349, 14.993], [-3.952, 2.565, 14.958], [-9.335, 3.82, 14.541], [-13.778, 1.884, 14.93], [-8.528, 1.122, 15.013], [-18.933, 3.795, 15.309], [-15.231, 5.595, 15.275], [-16.539, 2.339, 15.311], [-18.995, 0.974, 15.392], [-6.22, 5.278, 15.555], [-11.155, 0.856, 15.095], [-3.545, 5.313, 15.938], [-1.752, 3.828, 16.77], [-7.086, 2.538, 17.148], [-12.054, 3.709, 16.77], [-2.101, 1.239, 17.523], [-17.136, 5.319, 16.919], [-14.735, 3.792, 17.038], [-9.771, 2.389, 17.219], [-4.773, 1.064, 17.681], [-9.118, 5.32, 17.367], [-19.809, 5.508, 17.358], [-19.122, 2.519, 17.674], [-14.033, 0.938, 17.433], [-4.189, 3.826, 18.107], [-11.359, 1.122, 19.073], [-6.585, 5.551, 19.251], [-1.374, 4.003, 19.496], [-16.297, 2.474, 18.964], [-15.653, 5.285, 19.356], [-10.809, 4.071, 19.302], [-5.98, 2.65, 19.725], [-0.807, 1.05, 19.777], [-13.431, 3.869, 19.696], [-8.624, 2.769, 19.934], [-3.621, 1.331, 20.311], [-18.304, 5.237, 19.548], [-14.113, 1.124, 21.145], [-9.224, 5.705, 21.334], [-4.259, 4.229, 21.438], [-19.022, 2.231, 21.22], [-16.762, 0.921, 21.585], [-11.801, 5.43, 21.582], [-6.956, 4.307, 21.74], [-1.688, 2.815, 21.939], [-16.277, 3.948, 21.915], [-11.233, 2.606, 21.881], [-6.301, 1.4, 22.191], [-1.431, 5.803, 22.307]]}, "structure_relaxed_in_r2scan": {"lattice_angstrom": [[0.0, 5.714, 0.0], [-20.01, 0.0, 0.0], [1.564, -1.209, 40.647]], "species": ["Rh", "Zr", "Zr", "P", "Zr", "P", "Rh", "Rh", "Zr", "Zr", "Zr", "Zr", "Zr", "Rh", "Rh", "P", "P", "Zr", "Zr", "P", "Rh", "Zr", "Zr", "Zr", "Ga", "In", "Ga", "Ga", "Zr", "Zr", "In", "In", "P", "In", "In", "P", "P", "P", "Ga", "P", "P", "P", "P", "P", "Ga", "P", "Ga", "Ga", "Ga", "Ga", "In", "In", "In", "In", "In", "P", "P", "P", "P", "P", "Ga", "P", "Ga", "P", "Ga", "P", "Ga", "P", "Ga", "P", "P", "In", "P", "In", "P", "In", "P", "In", "P", "In", "Ga", "P", "Ga", "P", "Ga", "P", "Ga", "P", "Ga", "P", "P", "In", "P", "In", "P", "In", "P", "In", "P", "In", "Ga", "P", "Ga", "P", "Ga", "P", "Ga", "P", "Ga", "P", "P", "In", "P", "In", "P", "In", "P", "In", "P", "In", "Ga", "P", "Ga", "P", "Ga", "P", "Ga", "P", "Ga", "P", "P", "P", "P", "P", "P", "In", "In", "In", "In", "In", "Ga", "Ga", "Ga", "Ga", "Ga", "P", "P", "P", "P", "P", "Ga", "In", "P", "P", "P", "In", "In", "In", "Zr", "In", "P", "P", "Zr", "Zr", "Zr", "P", "P", "Ga", "Zr", "Zr", "Rh", "Rh", "Rh", "P", "Zr", "P", "Zr", "Zr", "Ga", "Rh", "Zr", "Zr", "Zr", "Zr", "Rh", "Rh", "Rh", "Zr", "Rh", "Zr", "Zr", "Zr", "Zr", "Zr", "Zr", "Zr", "Rh", "Rh", "Rh", "Rh", "Zr", "Zr", "Zr", "Zr", "Zr", "Zr", "Zr", "Zr", "Rh", "Rh", "Rh", "Rh", "Zr", "Zr", "Zr", "Zr"], "cartesian_positions_angstrom": [[-0.709, 0.295, -18.91], [-15.117, 5.226, -17.413], [-10.233, 4.314, -17.279], [-19.2, 3.446, -17.138], [-5.274, 2.577, -16.886], [-4.49, 5.143, -16.952], [-9.577, 1.229, -16.759], [-14.575, 2.318, -16.955], [-0.157, 1.01, -16.544], [-7.23, 5.446, -16.462], [-12.331, 0.956, -16.414], [-17.171, 1.904, -16.547], [-1.973, 3.914, -16.356], [-2.915, 0.82, -15.805], [-17.632, 5.053, -15.822], [-15.654, 3.688, -15.217], [-10.617, 2.755, -15.239], [-13.031, 3.896, -15.103], [-7.942, 2.796, -14.77], [-19.931, 4.724, -14.897], [-5.433, 1.554, -14.464], [-4.802, 4.759, -14.338], [-15.259, 0.604, -14.336], [-10.042, 5.172, -14.166], [-3.096, 2.558, -14.124], [-19.892, 2.389, -13.759], [-7.408, 5.863, -13.742], [-12.501, 0.572, -13.604], [-1.878, 5.734, -13.377], [-18.344, 5.585, -13.073], [-17.009, 2.507, -12.575], [-10.208, 2.134, -12.442], [-11.968, 4.26, -12.216], [-14.001, 2.554, -12.24], [-5.97, 2.706, -12.147], [-8.135, 4.293, -12.141], [-15.988, 4.831, -12.166], [-3.838, 4.445, -11.836], [-2.066, 2.798, -11.778], [-0.206, 4.436, -11.709], [-17.989, 1.387, -10.184], [-6.05, 1.275, -10.058], [-10.018, 1.208, -10.052], [-13.96, 1.262, -10.023], [-12.004, 5.568, -10.07], [-2.002, 1.382, -9.915], [-8.057, 5.594, -10.044], [-16.033, 5.745, -9.963], [-4.008, 5.771, -9.905], [-19.991, 5.801, -9.831], [-17.99, 2.837, -8.068], [-10.013, 2.794, -8.06], [-6.028, 2.825, -8.032], [-13.984, 2.827, -8.034], [-2.006, 2.943, -7.937], [-11.992, 4.366, -8.006], [-8.018, 4.368, -8.004], [-15.991, 4.388, -8.01], [-4.042, 4.416, -7.966], [-19.975, 4.415, -7.929], [-16.008, 0.0, -6.003], [-18.009, 1.308, -6.003], [-12.006, 0.0, -6.003], [-14.007, 1.308, -6.003], [-8.004, 0.0, -6.003], [-10.005, 1.308, -6.003], [-4.002, 0.0, -6.003], [-6.003, 1.308, -6.003], [0.0, 0.0, -6.003], [-2.001, 1.308, -6.003], [-16.008, 4.406, -4.002], [-18.009, 2.857, -4.002], [-12.006, 4.406, -4.002], [-14.007, 2.857, -4.002], [-8.004, 4.406, -4.002], [-10.005, 2.857, -4.002], [-4.002, 4.406, -4.002], [-6.003, 2.857, -4.002], [0.0, 4.406, -4.002], [-2.001, 2.857, -4.002], [-16.008, 0.0, -2.001], [-18.009, 1.308, -2.001], [-12.006, 0.0, -2.001], [-14.007, 1.308, -2.001], [-8.004, 0.0, -2.001], [-10.005, 1.308, -2.001], [-4.002, 0.0, -2.001], [-6.003, 1.308, -2.001], [0.0, 0.0, -2.001], [-2.001, 1.308, -2.001], [-16.008, 4.406, 0.0], [-18.009, 2.857, 0.0], [-12.006, 4.406, 0.0], [-14.007, 2.857, 0.0], [-8.004, 4.406, 0.0], [-10.005, 2.857, 0.0], [-4.002, 4.406, 0.0], [-6.003, 2.857, 0.0], [0.0, 4.406, 0.0], [-2.001, 2.857, 0.0], [-16.008, 0.0, 2.001], [-18.009, 1.308, 2.001], [-12.006, 0.0, 2.001], [-14.007, 1.308, 2.001], [-8.004, 0.0, 2.001], [-10.005, 1.308, 2.001], [-4.002, 0.0, 2.001], [-6.003, 1.308, 2.001], [0.0, 0.0, 2.001], [-2.001, 1.308, 2.001], [-16.008, 4.406, 4.002], [-18.009, 2.857, 4.002], [-12.006, 4.406, 4.002], [-14.007, 2.857, 4.002], [-8.004, 4.406, 4.002], [-10.005, 2.857, 4.002], [-4.002, 4.406, 4.002], [-6.003, 2.857, 4.002], [0.0, 4.406, 4.002], [-2.001, 2.857, 4.002], [-16.008, 0.0, 6.003], [-18.009, 1.308, 6.003], [-12.006, 0.0, 6.003], [-14.007, 1.308, 6.003], [-8.004, 0.0, 6.003], [-10.005, 1.308, 6.003], [-4.002, 0.0, 6.003], [-6.003, 1.308, 6.003], [0.0, 0.0, 6.003], [-2.001, 1.308, 6.003], [-7.969, 4.355, 7.87], [-16.035, 4.343, 7.925], [-3.992, 4.37, 7.971], [-20.024, 4.383, 8.008], [-12.041, 4.461, 8.055], [-10.026, 2.956, 7.925], [-5.986, 2.798, 8.059], [-13.998, 2.854, 8.046], [-18.047, 2.815, 8.045], [-1.998, 2.792, 8.093], [-8.142, 5.579, 9.841], [-15.982, 5.645, 9.859], [-4.071, 5.59, 10.009], [-11.964, 5.893, 10.003], [-19.99, 5.636, 10.033], [-9.96, 1.418, 9.89], [-6.114, 1.23, 10.073], [-14.054, 1.31, 10.081], [-1.996, 1.232, 10.148], [-17.995, 1.264, 10.069], [-9.17, 4.277, 11.712], [-4.236, 3.884, 12.062], [-15.71, 4.425, 11.898], [-19.756, 4.504, 12.156], [-11.368, 5.317, 12.377], [-1.646, 2.468, 12.396], [-17.843, 2.615, 12.294], [-14.864, 1.829, 12.486], [-5.908, 1.257, 12.677], [-9.783, 1.745, 12.459], [-7.701, 5.346, 13.299], [-3.764, 5.953, 13.626], [-13.681, 4.587, 13.595], [-17.547, 5.393, 13.612], [-1.043, 5.444, 14.364], [-11.78, 3.063, 14.249], [-6.574, 2.652, 14.677], [-0.994, 2.429, 15.006], [-3.908, 2.547, 14.964], [-9.16, 3.649, 14.65], [-13.673, 1.806, 14.892], [-8.497, 1.011, 15.029], [-18.759, 3.685, 15.208], [-15.199, 5.62, 15.26], [-16.343, 2.377, 15.347], [-18.896, 1.164, 15.302], [-6.155, 5.25, 15.518], [-11.158, 0.594, 15.069], [-3.504, 5.328, 15.846], [-1.74, 3.886, 16.817], [-7.03, 2.54, 17.153], [-11.91, 3.603, 16.764], [-2.058, 1.216, 17.485], [-17.129, 5.281, 16.858], [-14.65, 3.811, 17.003], [-9.661, 2.323, 17.287], [-4.722, 1.083, 17.653], [-9.08, 5.253, 17.379], [-19.732, 5.566, 17.172], [-19.12, 2.589, 17.652], [-14.008, 0.899, 17.42], [-4.166, 3.817, 18.044], [-11.336, 1.076, 19.066], [-6.557, 5.497, 19.274], [-1.382, 3.987, 19.478], [-16.307, 2.465, 18.931], [-15.607, 5.353, 19.306], [-10.791, 4.02, 19.306], [-5.951, 2.638, 19.683], [-0.754, 1.068, 19.695], [-13.434, 3.81, 19.639], [-8.636, 2.684, 19.945], [-3.663, 1.2, 20.266], [-18.26, 5.163, 19.474], [-14.094, 1.15, 21.078], [-9.251, 5.695, 21.278], [-4.272, 4.132, 21.402], [-18.989, 2.21, 21.203], [-16.739, 0.877, 21.566], [-11.856, 5.421, 21.551], [-6.942, 4.286, 21.713], [-1.699, 2.706, 21.854], [-16.245, 3.889, 21.822], [-11.26, 2.647, 21.882], [-6.362, 1.373, 22.165], [-1.443, 5.73, 22.236]]}}, {"contact_face": "(100)", "contact_strains_percent": [2.8, 1.0], "area_angstrom2": 114.3, "formula": "Ga34In35P70Rh25Zr58", "electron_barrier_eV": 0.76, "hole_barrier_eV": 0.97, "interface_energy_J_per_m2": -0.43, "k_mesh": [6, 2, 1], "largest_force_eV_per_angstrom": 0.107, "relaxation_settled": true, "thickest_mixed_layer_angstrom": 2.6, "contact_atoms": 83, "contact_atoms_over_3.6_angstrom_from_the_semiconductors": 39, "structure_from_the_learned_potential": {"lattice_angstrom": [[0.0, 5.714, 0.0], [-20.01, 0.0, 0.0], [-2.542, 2.227, 41.893]], "species": ["Zr", "Zr", "Zr", "Zr", "Zr", "Zr", "Rh", "Rh", "Rh", "Rh", "Rh", "Rh", "Zr", "Zr", "Zr", "P", "Zr", "P", "Zr", "P", "Zr", "P", "In", "Zr", "P", "Zr", "P", "Zr", "Rh", "Zr", "P", "In", "Zr", "In", "In", "In", "P", "Ga", "P", "P", "P", "Ga", "Ga", "Ga", "Ga", "In", "In", "In", "In", "In", "P", "P", "P", "P", "P", "Ga", "P", "Ga", "P", "Ga", "P", "Ga", "P", "Ga", "P", "P", "In", "P", "In", "P", "In", "P", "In", "P", "In", "Ga", "P", "Ga", "P", "Ga", "P", "Ga", "P", "Ga", "P", "P", "In", "P", "In", "P", "In", "P", "In", "P", "In", "Ga", "P", "Ga", "P", "Ga", "P", "Ga", "P", "Ga", "P", "P", "In", "P", "In", "P", "In", "P", "In", "P", "In", "Ga", "P", "Ga", "P", "Ga", "P", "Ga", "P", "Ga", "P", "P", "P", "P", "P", "P", "In", "In", "In", "In", "In", "Ga", "Ga", "Ga", "Ga", "Ga", "P", "P", "P", "P", "P", "P", "In", "P", "In", "P", "P", "In", "In", "Zr", "Ga", "Zr", "Ga", "In", "Ga", "Zr", "P", "P", "Zr", "Zr", "Zr", "Zr", "P", "Ga", "P", "P", "Zr", "Zr", "Zr", "Zr", "Rh", "Rh", "Rh", "Rh", "Rh", "Rh", "Zr", "Zr", "Zr", "Zr", "Zr", "Zr", "Zr", "Zr", "Zr", "Zr", "Zr", "Zr", "Rh", "Rh", "Rh", "Rh", "Rh", "Rh", "Zr", "Zr", "Zr", "Zr", "Zr", "Zr", "Zr", "Zr", "Zr", "Zr", "Zr", "Zr", "Rh", "Rh", "Rh", "Rh", "Rh", "Rh", "Zr", "Zr", "Zr", "Zr", "Zr", "Zr"], "cartesian_positions_angstrom": [[-15.327, 1.467, -17.038], [-8.714, 1.236, -16.9], [-1.991, 1.474, -16.796], [-13.325, 4.206, -16.826], [-6.532, 4.138, -16.597], [-19.993, 4.313, -16.623], [-11.009, 2.616, -15.708], [-17.669, 5.802, -15.691], [-17.704, 2.872, -15.636], [-11.12, 5.461, -15.632], [-4.384, 5.742, -15.312], [-4.365, 2.786, -15.305], [-19.865, 1.605, -14.56], [-6.733, 1.356, -14.477], [-8.836, 3.838, -14.508], [-16.014, 1.47, -14.604], [-13.316, 1.591, -14.565], [-9.488, 1.036, -14.456], [-15.532, 4.308, -14.498], [-2.559, 1.388, -14.305], [-2.215, 4.266, -14.234], [-12.966, 4.584, -14.148], [-18.834, 4.472, -13.642], [-5.739, 4.284, -13.373], [-10.941, 2.662, -13.054], [-10.86, 5.423, -12.674], [-8.084, 5.452, -12.549], [-3.929, 1.591, -12.173], [-13.855, 5.642, -12.155], [-16.375, 1.23, -12.14], [-3.522, 4.278, -11.89], [-7.42, 2.476, -11.685], [-13.249, 3.025, -11.855], [-0.652, 3.409, -11.593], [-16.219, 4.06, -11.651], [-10.027, 1.665, -10.569], [-1.914, 1.383, -10.21], [-7.138, 5.018, -10.278], [-18.268, 1.409, -10.213], [-14.34, 1.267, -10.204], [-5.665, 1.155, -10.085], [-12.176, 5.396, -10.212], [-0.066, 5.548, -10.01], [-3.707, 5.498, -9.827], [-16.368, 5.773, -9.612], [-6.019, 2.755, -8.068], [-1.95, 2.772, -8.044], [-13.986, 2.83, -8.067], [-9.998, 2.879, -8.079], [-18.115, 2.803, -8.06], [-7.967, 4.427, -8.081], [-12.028, 4.458, -8.018], [-3.966, 4.278, -7.896], [-0.038, 4.424, -7.935], [-16.066, 4.315, -7.878], [-16.008, 0.0, -6.003], [-18.009, 1.308, -6.003], [-12.006, 0.0, -6.003], [-14.007, 1.308, -6.003], [-8.004, 0.0, -6.003], [-10.005, 1.308, -6.003], [-4.002, 0.0, -6.003], [-6.003, 1.308, -6.003], [0.0, 0.0, -6.003], [-2.001, 1.308, -6.003], [-16.008, 4.406, -4.002], [-18.009, 2.857, -4.002], [-12.006, 4.406, -4.002], [-14.007, 2.857, -4.002], [-8.004, 4.406, -4.002], [-10.005, 2.857, -4.002], [-4.002, 4.406, -4.002], [-6.003, 2.857, -4.002], [0.0, 4.406, -4.002], [-2.001, 2.857, -4.002], [-16.008, 0.0, -2.001], [-18.009, 1.308, -2.001], [-12.006, 0.0, -2.001], [-14.007, 1.308, -2.001], [-8.004, 0.0, -2.001], [-10.005, 1.308, -2.001], [-4.002, 0.0, -2.001], [-6.003, 1.308, -2.001], [0.0, 0.0, -2.001], [-2.001, 1.308, -2.001], [-16.008, 4.406, 0.0], [-18.009, 2.857, 0.0], [-12.006, 4.406, 0.0], [-14.007, 2.857, 0.0], [-8.004, 4.406, 0.0], [-10.005, 2.857, 0.0], [-4.002, 4.406, 0.0], [-6.003, 2.857, 0.0], [0.0, 4.406, 0.0], [-2.001, 2.857, 0.0], [-16.008, 0.0, 2.001], [-18.009, 1.308, 2.001], [-12.006, 0.0, 2.001], [-14.007, 1.308, 2.001], [-8.004, 0.0, 2.001], [-10.005, 1.308, 2.001], [-4.002, 0.0, 2.001], [-6.003, 1.308, 2.001], [0.0, 0.0, 2.001], [-2.001, 1.308, 2.001], [-16.008, 4.406, 4.002], [-18.009, 2.857, 4.002], [-12.006, 4.406, 4.002], [-14.007, 2.857, 4.002], [-8.004, 4.406, 4.002], [-10.005, 2.857, 4.002], [-4.002, 4.406, 4.002], [-6.003, 2.857, 4.002], [0.0, 4.406, 4.002], [-2.001, 2.857, 4.002], [-16.008, 0.0, 6.003], [-18.009, 1.308, 6.003], [-12.006, 0.0, 6.003], [-14.007, 1.308, 6.003], [-8.004, 0.0, 6.003], [-10.005, 1.308, 6.003], [-4.002, 0.0, 6.003], [-6.003, 1.308, 6.003], [0.0, 0.0, 6.003], [-2.001, 1.308, 6.003], [-7.996, 4.243, 7.829], [-15.989, 4.483, 7.997], [-0.055, 4.414, 7.988], [-11.994, 4.36, 7.957], [-3.994, 4.35, 7.995], [-14.021, 2.879, 7.996], [-18.013, 2.94, 7.993], [-10.028, 2.784, 8.079], [-5.975, 2.764, 8.085], [-2.003, 2.773, 8.097], [-8.101, 5.566, 9.696], [-15.994, 5.883, 9.929], [-12.027, 5.685, 9.87], [-0.041, 5.787, 9.918], [-3.983, 5.669, 9.942], [-18.053, 1.39, 9.993], [-6.092, 1.087, 10.08], [-13.911, 1.433, 10.054], [-9.997, 1.203, 10.116], [-2.058, 1.396, 10.272], [-8.61, 4.187, 11.531], [-16.025, 4.429, 12.034], [-19.953, 4.471, 11.934], [-12.333, 2.316, 11.969], [-4.244, 4.186, 11.937], [-11.966, 4.881, 12.168], [-6.971, 2.382, 12.214], [-18.22, 2.512, 12.294], [-1.986, 3.05, 12.541], [-9.497, 1.011, 12.56], [-6.55, 5.277, 12.715], [-0.48, 0.753, 13.078], [-3.532, 0.594, 13.203], [-13.836, 4.624, 13.656], [-9.909, 3.866, 13.801], [-13.852, 2.117, 14.174], [-17.071, 5.691, 14.51], [-11.658, 0.73, 14.427], [-4.952, 3.106, 14.443], [-16.2, 3.098, 14.606], [-19.472, 4.344, 14.785], [-7.489, 3.857, 14.777], [-18.884, 1.522, 15.046], [-2.16, 3.704, 15.097], [-5.547, 0.461, 15.103], [-8.187, 1.072, 15.116], [-1.628, 0.847, 15.617], [-14.804, 0.409, 15.869], [-12.604, 3.59, 15.992], [-3.854, 5.098, 16.412], [-10.315, 2.238, 16.5], [-10.265, 5.081, 16.506], [-17.098, 4.861, 16.818], [-3.677, 2.304, 16.74], [-17.112, 2.005, 16.924], [-7.944, 3.727, 17.311], [-1.347, 3.708, 17.601], [-19.34, 0.627, 17.757], [-12.274, 0.692, 17.762], [-14.953, 3.43, 17.835], [-5.871, 0.983, 17.673], [-11.158, 3.567, 18.822], [-4.682, 3.849, 18.712], [-18.075, 3.524, 18.904], [-9.033, 0.84, 18.547], [-2.552, 0.8, 18.731], [-15.898, 0.569, 18.929], [-13.492, 2.085, 19.726], [-6.965, 2.317, 19.722], [-0.37, 2.211, 19.829], [-13.505, 4.931, 19.66], [-6.974, 5.136, 19.678], [-0.353, 5.045, 19.873], [-8.976, 3.632, 20.919], [-2.522, 3.699, 20.898], [-15.624, 3.498, 20.923], [-11.267, 0.689, 20.914], [-4.822, 0.837, 20.923], [-18.208, 0.768, 20.961], [-14.516, 0.649, 21.927], [-7.934, 0.775, 22.038], [-1.464, 0.844, 22.0], [-12.369, 3.56, 21.89], [-5.82, 3.693, 21.977], [-19.191, 3.621, 21.951], [-16.832, 5.06, 22.792], [-10.094, 4.985, 22.993], [-3.63, 5.141, 22.988], [-16.831, 2.147, 22.86], [-10.11, 2.103, 22.992], [-3.633, 2.238, 22.997], [-12.44, 0.612, 24.148], [-5.866, 0.807, 24.364], [-19.246, 0.821, 24.143], [-14.597, 3.558, 24.096], [-7.921, 3.552, 24.276], [-1.36, 3.69, 24.14]]}, "structure_relaxed_in_r2scan": {"lattice_angstrom": [[0.0, 5.714, 0.0], [-20.01, 0.0, 0.0], [-2.462, 2.131, 41.781]], "species": ["Zr", "Zr", "Zr", "Zr", "Zr", "Zr", "Rh", "Rh", "Rh", "Rh", "Rh", "Rh", "Zr", "Zr", "Zr", "P", "Zr", "P", "Zr", "P", "Zr", "P", "In", "Zr", "P", "Zr", "P", "Zr", "Rh", "Zr", "P", "In", "Zr", "In", "In", "In", "P", "Ga", "P", "P", "P", "Ga", "Ga", "Ga", "Ga", "In", "In", "In", "In", "In", "P", "P", "P", "P", "P", "Ga", "P", "Ga", "P", "Ga", "P", "Ga", "P", "Ga", "P", "P", "In", "P", "In", "P", "In", "P", "In", "P", "In", "Ga", "P", "Ga", "P", "Ga", "P", "Ga", "P", "Ga", "P", "P", "In", "P", "In", "P", "In", "P", "In", "P", "In", "Ga", "P", "Ga", "P", "Ga", "P", "Ga", "P", "Ga", "P", "P", "In", "P", "In", "P", "In", "P", "In", "P", "In", "Ga", "P", "Ga", "P", "Ga", "P", "Ga", "P", "Ga", "P", "P", "P", "P", "P", "P", "In", "In", "In", "In", "In", "Ga", "Ga", "Ga", "Ga", "Ga", "P", "P", "P", "P", "P", "P", "In", "P", "In", "P", "P", "In", "In", "Zr", "Ga", "Zr", "Ga", "In", "Ga", "Zr", "P", "P", "Zr", "Zr", "Zr", "Zr", "P", "Ga", "P", "P", "Zr", "Zr", "Zr", "Zr", "Rh", "Rh", "Rh", "Rh", "Rh", "Rh", "Zr", "Zr", "Zr", "Zr", "Zr", "Zr", "Zr", "Zr", "Zr", "Zr", "Zr", "Zr", "Rh", "Rh", "Rh", "Rh", "Rh", "Rh", "Zr", "Zr", "Zr", "Zr", "Zr", "Zr", "Zr", "Zr", "Zr", "Zr", "Zr", "Zr", "Rh", "Rh", "Rh", "Rh", "Rh", "Rh", "Zr", "Zr", "Zr", "Zr", "Zr", "Zr"], "cartesian_positions_angstrom": [[-15.401, 1.553, -17.078], [-8.748, 1.432, -16.836], [-2.087, 1.591, -16.794], [-13.459, 4.43, -16.91], [-6.53, 4.347, -16.516], [-20.052, 4.451, -16.598], [-11.2, 2.885, -15.614], [-17.768, 5.876, -15.571], [-17.77, 2.963, -15.517], [-11.136, 5.704, -15.522], [-4.466, 5.906, -15.271], [-4.414, 2.934, -15.282], [-19.93, 1.701, -14.526], [-6.748, 1.52, -14.426], [-8.856, 4.091, -14.48], [-16.065, 1.565, -14.632], [-13.418, 1.509, -14.737], [-9.627, 1.436, -14.405], [-15.561, 4.404, -14.517], [-2.609, 1.514, -14.3], [-2.376, 4.386, -14.314], [-12.921, 4.445, -14.258], [-18.973, 4.563, -13.568], [-5.8, 4.43, -13.295], [-10.451, 2.846, -12.564], [-10.976, 5.607, -12.724], [-8.097, 5.729, -12.514], [-3.979, 1.65, -12.205], [-13.741, 5.662, -12.087], [-16.49, 1.22, -12.23], [-3.562, 4.315, -11.86], [-7.487, 2.589, -11.68], [-13.006, 2.938, -12.075], [-0.808, 3.434, -11.604], [-16.002, 4.015, -11.605], [-9.899, 1.271, -10.33], [-1.957, 1.406, -10.202], [-7.121, 5.023, -10.304], [-18.308, 1.424, -10.196], [-14.482, 1.46, -10.419], [-5.696, 1.188, -10.071], [-12.095, 5.164, -10.22], [-0.106, 5.572, -10.01], [-3.752, 5.547, -9.817], [-16.414, 5.796, -9.672], [-5.999, 2.77, -8.058], [-1.956, 2.775, -8.038], [-14.009, 2.759, -8.138], [-9.924, 2.859, -8.056], [-18.104, 2.819, -8.058], [-7.948, 4.448, -8.069], [-12.02, 4.354, -7.994], [-3.958, 4.299, -7.892], [-0.043, 4.418, -7.931], [-16.04, 4.34, -7.923], [-16.008, 0.0, -6.003], [-18.009, 1.308, -6.003], [-12.006, 0.0, -6.003], [-14.007, 1.308, -6.003], [-8.004, 0.0, -6.003], [-10.005, 1.308, -6.003], [-4.002, 0.0, -6.003], [-6.003, 1.308, -6.003], [0.0, 0.0, -6.003], [-2.001, 1.308, -6.003], [-16.008, 4.406, -4.002], [-18.009, 2.857, -4.002], [-12.006, 4.406, -4.002], [-14.007, 2.857, -4.002], [-8.004, 4.406, -4.002], [-10.005, 2.857, -4.002], [-4.002, 4.406, -4.002], [-6.003, 2.857, -4.002], [0.0, 4.406, -4.002], [-2.001, 2.857, -4.002], [-16.008, 0.0, -2.001], [-18.009, 1.308, -2.001], [-12.006, 0.0, -2.001], [-14.007, 1.308, -2.001], [-8.004, 0.0, -2.001], [-10.005, 1.308, -2.001], [-4.002, 0.0, -2.001], [-6.003, 1.308, -2.001], [0.0, 0.0, -2.001], [-2.001, 1.308, -2.001], [-16.008, 4.406, 0.0], [-18.009, 2.857, 0.0], [-12.006, 4.406, 0.0], [-14.007, 2.857, 0.0], [-8.004, 4.406, 0.0], [-10.005, 2.857, 0.0], [-4.002, 4.406, 0.0], [-6.003, 2.857, 0.0], [0.0, 4.406, 0.0], [-2.001, 2.857, 0.0], [-16.008, 0.0, 2.001], [-18.009, 1.308, 2.001], [-12.006, 0.0, 2.001], [-14.007, 1.308, 2.001], [-8.004, 0.0, 2.001], [-10.005, 1.308, 2.001], [-4.002, 0.0, 2.001], [-6.003, 1.308, 2.001], [0.0, 0.0, 2.001], [-2.001, 1.308, 2.001], [-16.008, 4.406, 4.002], [-18.009, 2.857, 4.002], [-12.006, 4.406, 4.002], [-14.007, 2.857, 4.002], [-8.004, 4.406, 4.002], [-10.005, 2.857, 4.002], [-4.002, 4.406, 4.002], [-6.003, 2.857, 4.002], [0.0, 4.406, 4.002], [-2.001, 2.857, 4.002], [-16.008, 0.0, 6.003], [-18.009, 1.308, 6.003], [-12.006, 0.0, 6.003], [-14.007, 1.308, 6.003], [-8.004, 0.0, 6.003], [-10.005, 1.308, 6.003], [-4.002, 0.0, 6.003], [-6.003, 1.308, 6.003], [0.0, 0.0, 6.003], [-2.001, 1.308, 6.003], [-8.001, 4.223, 7.805], [-16.013, 4.472, 7.987], [-0.073, 4.407, 7.988], [-12.008, 4.358, 7.953], [-4.005, 4.355, 7.998], [-14.041, 2.886, 7.989], [-18.033, 2.929, 7.999], [-10.043, 2.781, 8.091], [-5.97, 2.755, 8.091], [-2.026, 2.769, 8.116], [-8.12, 5.541, 9.671], [-16.027, 5.831, 9.952], [-12.076, 5.683, 9.879], [-0.069, 5.79, 9.919], [-4.006, 5.652, 9.982], [-18.071, 1.377, 9.992], [-6.12, 1.09, 10.07], [-13.962, 1.443, 10.041], [-10.015, 1.172, 10.086], [-2.083, 1.388, 10.298], [-8.674, 4.175, 11.51], [-16.079, 4.33, 12.035], [-19.995, 4.487, 11.955], [-12.445, 2.304, 11.984], [-4.263, 4.226, 12.014], [-12.141, 4.917, 12.174], [-7.002, 2.352, 12.232], [-18.336, 2.494, 12.293], [-2.027, 3.057, 12.598], [-9.48, 0.951, 12.502], [-6.617, 5.227, 12.749], [-0.456, 0.786, 13.091], [-3.644, 0.649, 13.321], [-13.947, 4.652, 13.709], [-10.083, 3.805, 13.683], [-13.888, 2.185, 14.272], [-17.1, 5.739, 14.658], [-11.694, 0.732, 14.395], [-5.096, 3.217, 14.55], [-16.309, 3.129, 14.672], [-19.493, 4.4, 14.825], [-7.752, 3.764, 14.833], [-18.87, 1.621, 15.051], [-2.156, 3.719, 15.127], [-5.697, 0.288, 15.083], [-8.245, 1.04, 15.118], [-1.6, 0.826, 15.639], [-14.787, 0.483, 15.982], [-12.544, 3.674, 16.003], [-3.82, 5.174, 16.324], [-10.272, 2.321, 16.383], [-10.11, 5.111, 16.418], [-17.12, 4.921, 16.907], [-3.658, 2.338, 16.639], [-17.11, 2.043, 16.992], [-7.932, 3.759, 17.477], [-1.368, 3.743, 17.667], [-19.338, 0.705, 17.771], [-12.105, 0.773, 17.728], [-14.922, 3.512, 17.873], [-5.869, 0.995, 17.589], [-11.088, 3.639, 18.828], [-4.582, 3.821, 18.683], [-17.938, 3.557, 19.005], [-8.992, 0.891, 18.563], [-2.524, 0.84, 18.739], [-15.878, 0.651, 19.048], [-13.415, 2.151, 19.663], [-6.822, 2.355, 19.655], [-0.286, 2.239, 19.773], [-13.432, 5.035, 19.578], [-6.839, 5.19, 19.614], [-0.264, 5.074, 19.836], [-8.905, 3.711, 20.864], [-2.488, 3.717, 20.854], [-15.435, 3.606, 20.904], [-11.106, 0.76, 20.895], [-4.768, 0.887, 20.949], [-18.25, 0.776, 21.026], [-14.255, 0.754, 21.898], [-7.864, 0.847, 21.954], [-1.369, 0.857, 21.944], [-12.205, 3.641, 21.828], [-5.726, 3.748, 21.928], [-19.134, 3.615, 21.94], [-16.666, 5.109, 22.725], [-9.916, 5.056, 23.048], [-3.45, 5.179, 22.993], [-16.697, 2.206, 22.74], [-9.948, 2.194, 23.031], [-3.438, 2.288, 23.003], [-12.298, 0.693, 24.104], [-5.753, 0.853, 24.182], [-19.214, 0.837, 24.106], [-14.447, 3.679, 23.955], [-7.825, 3.654, 24.185], [-1.265, 3.723, 24.092]]}}, {"contact_face": "(301)", "contact_strains_percent": [4.1, -6.9], "area_angstrom2": 114.3, "formula": "Ga30In32P64Rh26Zr55", "electron_barrier_eV": 0.64, "hole_barrier_eV": 1.09, "interface_energy_J_per_m2": -0.68, "depth_of_the_deepest_atom_whose_bonding_differs_from_the_bulks_angstrom": 3.8, "k_mesh": [4, 2, 1], "largest_force_eV_per_angstrom": 0.051, "relaxation_settled": true, "thickest_mixed_layer_angstrom": 3.4, "contact_atoms": 81, "contact_atoms_over_3.6_angstrom_from_the_semiconductors": 38, "structure_from_the_learned_potential": {"lattice_angstrom": [[-8.004, 5.714, 0.0], [-4.002, -11.427, 0.0], [-5.701, -2.493, 38.48]], "species": ["Rh", "Rh", "Zr", "Zr", "Zr", "Zr", "Rh", "Rh", "Zr", "Zr", "Zr", "P", "Zr", "Rh", "Rh", "P", "Zr", "P", "Zr", "Zr", "Rh", "P", "Rh", "In", "P", "Zr", "In", "Ga", "Zr", "Zr", "P", "In", "P", "Ga", "Ga", "Ga", "P", "Ga", "In", "In", "P", "In", "In", "P", "In", "P", "P", "P", "Ga", "P", "Ga", "P", "Ga", "P", "Ga", "P", "Ga", "P", "P", "In", "P", "In", "P", "In", "P", "In", "P", "In", "Ga", "P", "Ga", "P", "Ga", "P", "Ga", "P", "Ga", "P", "P", "In", "P", "In", "P", "In", "P", "In", "P", "In", "Ga", "P", "Ga", "P", "Ga", "P", "Ga", "P", "Ga", "P", "P", "In", "P", "In", "P", "In", "P", "In", "P", "In", "Ga", "P", "Ga", "P", "Ga", "P", "Ga", "P", "Ga", "P", "P", "P", "P", "P", "In", "In", "In", "In", "In", "P", "Ga", "Ga", "Ga", "Ga", "P", "P", "P", "P", "P", "Ga", "P", "Zr", "In", "Zr", "In", "Zr", "Rh", "P", "In", "Zr", "In", "P", "Zr", "P", "Rh", "Zr", "Zr", "P", "P", "Zr", "Zr", "Rh", "Zr", "Rh", "Zr", "Zr", "Zr", "Rh", "Rh", "Zr", "Zr", "Zr", "Zr", "Rh", "Rh", "Zr", "Zr", "Zr", "Zr", "Rh", "Rh", "Zr", "Zr", "Zr", "Zr", "Rh", "Rh", "Zr", "Zr", "Zr", "Zr", "Rh", "Rh", "Zr", "Zr", "Zr", "Zr", "Rh", "Rh", "Zr", "Zr", "Zr", "Zr", "Rh", "Rh", "Zr", "Zr", "Zr", "Zr"], "cartesian_positions_angstrom": [[-6.139, -0.519, -15.356], [-8.223, -6.639, -15.311], [-1.026, -1.582, -14.86], [-3.585, 0.505, -14.92], [-5.931, -5.209, -14.963], [-3.085, -7.054, -14.814], [-10.811, -5.861, -14.418], [-8.694, 0.542, -14.329], [-5.762, 2.923, -14.195], [-7.754, -2.387, -14.041], [-4.441, -2.381, -13.987], [-10.34, -3.597, -13.762], [-6.457, -8.168, -13.65], [-3.316, -4.679, -13.402], [-1.193, 0.956, -13.141], [-2.553, -0.979, -12.783], [-6.51, 0.226, -12.619], [-4.82, -6.367, -12.758], [-8.646, -5.299, -12.654], [-1.183, -3.255, -12.224], [-6.204, -4.407, -12.304], [-7.212, 4.21, -12.445], [-3.924, 0.936, -12.205], [-9.462, -0.716, -12.049], [-5.964, -2.168, -11.941], [-3.564, -8.491, -11.668], [-4.677, 3.371, -11.426], [-6.081, -9.541, -10.776], [-3.844, -1.636, -10.649], [-7.877, -2.683, -10.396], [-2.487, -4.015, -10.119], [-0.149, -0.08, -10.36], [-9.844, -4.349, -10.189], [-5.24, 0.932, -10.026], [-7.875, 0.502, -10.07], [-3.979, -5.957, -10.051], [-6.164, -4.753, -9.943], [-8.107, -6.042, -9.698], [-6.031, -8.723, -8.2], [-6.052, 2.676, -8.152], [-7.993, -1.167, -8.18], [-5.882, -2.888, -8.008], [-1.997, -2.778, -7.924], [-4.009, -1.166, -8.057], [-10.037, -2.833, -7.971], [-7.948, 4.394, -8.04], [-4.05, -7.069, -7.935], [-8.063, -7.207, -7.742], [-8.004, -5.714, -6.003], [-6.003, 1.308, -6.003], [-8.004, 0.0, -6.003], [-10.005, -4.406, -6.003], [-4.002, -5.714, -6.003], [-2.001, 1.308, -6.003], [-4.002, 0.0, -6.003], [-6.003, -4.406, -6.003], [0.0, 0.0, -6.003], [-2.001, -4.406, -6.003], [-8.004, -7.021, -4.002], [-6.003, 2.857, -4.002], [-8.004, -1.308, -4.002], [-10.005, -2.857, -4.002], [-4.002, -7.021, -4.002], [-6.003, -8.57, -4.002], [-4.002, -1.308, -4.002], [-6.003, -2.857, -4.002], [-8.004, 4.406, -4.002], [-2.001, -2.857, -4.002], [-8.004, -5.714, -2.001], [-6.003, 1.308, -2.001], [-8.004, 0.0, -2.001], [-10.005, -4.406, -2.001], [-4.002, -5.714, -2.001], [-2.001, 1.308, -2.001], [-4.002, 0.0, -2.001], [-6.003, -4.406, -2.001], [0.0, 0.0, -2.001], [-2.001, -4.406, -2.001], [-8.004, -7.021, 0.0], [-6.003, 2.857, 0.0], [-8.004, -1.308, 0.0], [-10.005, -2.857, 0.0], [-4.002, -7.021, 0.0], [-6.003, -8.57, 0.0], [-4.002, -1.308, 0.0], [-6.003, -2.857, 0.0], [-8.004, 4.406, 0.0], [-2.001, -2.857, 0.0], [-8.004, -5.714, 2.001], [-6.003, 1.308, 2.001], [-8.004, 0.0, 2.001], [-10.005, -4.406, 2.001], [-4.002, -5.714, 2.001], [-2.001, 1.308, 2.001], [-4.002, 0.0, 2.001], [-6.003, -4.406, 2.001], [0.0, 0.0, 2.001], [-2.001, -4.406, 2.001], [-8.004, -7.021, 4.002], [-6.003, 2.857, 4.002], [-8.004, -1.308, 4.002], [-10.005, -2.857, 4.002], [-4.002, -7.021, 4.002], [-6.003, -8.57, 4.002], [-4.002, -1.308, 4.002], [-6.003, -2.857, 4.002], [-8.004, 4.406, 4.002], [-2.001, -2.857, 4.002], [-8.004, -5.714, 6.003], [-6.003, 1.308, 6.003], [-8.004, 0.0, 6.003], [-10.005, -4.406, 6.003], [-4.002, -5.714, 6.003], [-2.001, 1.308, 6.003], [-4.002, 0.0, 6.003], [-6.003, -4.406, 6.003], [0.0, 0.0, 6.003], [-2.001, -4.406, 6.003], [-7.934, -1.391, 7.85], [-3.958, -7.014, 7.964], [-8.022, -7.051, 8.018], [-8.07, 4.447, 8.013], [-2.084, -2.8, 7.968], [-6.064, 2.872, 8.024], [-9.987, -2.866, 7.995], [-5.986, -8.549, 7.969], [-5.927, -2.936, 8.056], [-4.049, -1.254, 8.15], [-8.063, 0.142, 9.562], [-3.937, -5.774, 10.025], [-0.06, 0.06, 9.991], [-7.881, -5.842, 10.058], [-2.013, -4.26, 10.089], [-9.933, -4.49, 10.04], [-5.93, -4.5, 10.086], [-6.003, 1.366, 10.201], [-5.456, -9.359, 10.29], [-4.333, -1.043, 10.609], [-9.022, -1.033, 11.328], [-3.338, -8.297, 11.523], [-1.853, -1.93, 11.511], [-3.737, 1.831, 11.747], [-7.052, 2.919, 12.019], [-6.573, -0.403, 12.223], [-1.33, 0.648, 12.214], [-7.789, -7.075, 12.235], [-5.44, -3.475, 12.397], [-10.025, -5.636, 12.4], [-8.372, -3.15, 12.522], [-3.905, -6.118, 12.812], [-9.691, 1.072, 12.925], [-3.875, -9.852, 13.718], [-7.304, -5.327, 13.758], [-5.737, -7.519, 13.982], [-3.738, -1.468, 13.795], [-4.986, 0.968, 13.835], [-8.056, -0.614, 14.269], [-8.424, 4.335, 14.213], [-10.484, -1.845, 14.507], [-7.32, 1.654, 14.5], [-5.073, 3.498, 14.64], [-9.618, -4.412, 14.887], [-4.323, -4.68, 14.976], [-2.542, 1.178, 14.877], [-7.02, -2.816, 15.18], [-1.992, -3.229, 15.524], [-4.127, -9.266, 15.996], [-7.509, -5.799, 16.322], [-5.672, -0.035, 16.147], [-9.07, 0.062, 16.462], [-10.845, -5.801, 16.652], [-4.579, -2.478, 16.536], [-6.644, -8.324, 16.731], [-7.517, 2.704, 16.978], [-9.524, -3.016, 17.407], [-2.212, -0.985, 16.989], [-4.197, -6.858, 17.219], [-7.13, -1.73, 17.846], [-9.183, -7.608, 17.768], [-2.744, -3.921, 18.399], [-4.794, -9.831, 18.591], [-4.021, 1.525, 18.388], [-5.976, -4.114, 18.297], [-9.658, -0.81, 18.935], [-7.748, 4.613, 18.904], [-4.7, -1.404, 19.181], [-6.749, -7.136, 19.284], [-7.271, 0.612, 19.274], [-9.365, -5.296, 19.473], [-4.249, -5.806, 19.74], [-2.324, -0.319, 19.774], [-7.763, -2.414, 20.52], [-5.808, 3.143, 20.552], [-1.041, -2.602, 20.58], [-3.05, -8.259, 20.462], [-6.815, -4.878, 20.846], [-4.872, 0.595, 20.909], [-9.788, 0.199, 21.468], [-11.904, -5.423, 21.524], [-4.379, -3.568, 21.416], [-6.515, -9.312, 21.435], [-9.36, -4.137, 21.926], [-7.397, 1.351, 22.047], [-5.124, -6.604, 22.152], [-2.921, -0.878, 22.417], [-6.172, -0.899, 22.815], [-8.339, -6.626, 22.493]]}, "structure_relaxed_in_r2scan": {"lattice_angstrom": [[-8.004, 5.714, 0.0], [-4.002, -11.427, 0.0], [-5.716, -2.527, 38.545]], "species": ["Rh", "Rh", "Zr", "Zr", "Zr", "Zr", "Rh", "Rh", "Zr", "Zr", "Zr", "P", "Zr", "Rh", "Rh", "P", "Zr", "P", "Zr", "Zr", "Rh", "P", "Rh", "In", "P", "Zr", "In", "Ga", "Zr", "Zr", "P", "In", "P", "Ga", "Ga", "Ga", "P", "Ga", "In", "In", "P", "In", "In", "P", "In", "P", "P", "P", "Ga", "P", "Ga", "P", "Ga", "P", "Ga", "P", "Ga", "P", "P", "In", "P", "In", "P", "In", "P", "In", "P", "In", "Ga", "P", "Ga", "P", "Ga", "P", "Ga", "P", "Ga", "P", "P", "In", "P", "In", "P", "In", "P", "In", "P", "In", "Ga", "P", "Ga", "P", "Ga", "P", "Ga", "P", "Ga", "P", "P", "In", "P", "In", "P", "In", "P", "In", "P", "In", "Ga", "P", "Ga", "P", "Ga", "P", "Ga", "P", "Ga", "P", "P", "P", "P", "P", "In", "In", "In", "In", "In", "P", "Ga", "Ga", "Ga", "Ga", "P", "P", "P", "P", "P", "Ga", "P", "Zr", "In", "Zr", "In", "Zr", "Rh", "P", "In", "Zr", "In", "P", "Zr", "P", "Rh", "Zr", "Zr", "P", "P", "Zr", "Zr", "Rh", "Zr", "Rh", "Zr", "Zr", "Zr", "Rh", "Rh", "Zr", "Zr", "Zr", "Zr", "Rh", "Rh", "Zr", "Zr", "Zr", "Zr", "Rh", "Rh", "Zr", "Zr", "Zr", "Zr", "Rh", "Rh", "Zr", "Zr", "Zr", "Zr", "Rh", "Rh", "Zr", "Zr", "Zr", "Zr", "Rh", "Rh", "Zr", "Zr", "Zr", "Zr", "Rh", "Rh", "Zr", "Zr", "Zr", "Zr"], "cartesian_positions_angstrom": [[-6.137, -0.504, -15.36], [-8.286, -6.557, -15.413], [-1.084, -1.632, -14.826], [-3.638, 0.498, -14.878], [-5.936, -5.2, -14.997], [-3.15, -7.04, -14.827], [-10.883, -5.805, -14.414], [-8.649, 0.625, -14.308], [-5.742, 2.965, -14.241], [-7.825, -2.333, -14.087], [-4.457, -2.43, -14.053], [-10.305, -3.565, -13.839], [-6.469, -8.124, -13.646], [-3.268, -4.667, -13.468], [-1.287, 0.901, -13.216], [-2.604, -1.017, -12.76], [-6.528, 0.195, -12.566], [-4.8, -6.323, -12.768], [-8.759, -5.358, -12.652], [-1.128, -3.226, -12.164], [-6.256, -4.473, -12.365], [-7.154, 4.231, -12.462], [-3.939, 0.901, -12.133], [-9.476, -0.652, -12.023], [-6.032, -2.242, -12.085], [-3.495, -8.47, -11.754], [-4.666, 3.341, -11.401], [-6.045, -9.497, -10.85], [-3.97, -1.674, -10.672], [-7.882, -2.688, -10.453], [-2.606, -3.943, -10.185], [-0.218, -0.113, -10.36], [-9.871, -4.34, -10.189], [-5.237, 0.944, -9.974], [-7.77, 0.402, -10.029], [-3.946, -5.976, -10.054], [-6.146, -4.736, -9.995], [-8.094, -5.997, -9.722], [-6.011, -8.727, -8.228], [-6.015, 2.69, -8.139], [-8.006, -1.185, -8.17], [-5.912, -2.898, -8.021], [-2.014, -2.804, -7.979], [-4.036, -1.15, -8.076], [-10.042, -2.827, -7.976], [-7.956, 4.375, -8.022], [-4.054, -7.064, -7.919], [-8.037, -7.19, -7.756], [-8.004, -5.714, -6.003], [-6.003, 1.308, -6.003], [-8.004, 0.0, -6.003], [-10.005, -4.406, -6.003], [-4.002, -5.714, -6.003], [-2.001, 1.308, -6.003], [-4.002, 0.0, -6.003], [-6.003, -4.406, -6.003], [0.0, 0.0, -6.003], [-2.001, -4.406, -6.003], [-8.004, -7.021, -4.002], [-6.003, 2.857, -4.002], [-8.004, -1.308, -4.002], [-10.005, -2.857, -4.002], [-4.002, -7.021, -4.002], [-6.003, -8.57, -4.002], [-4.002, -1.308, -4.002], [-6.003, -2.857, -4.002], [-8.004, 4.406, -4.002], [-2.001, -2.857, -4.002], [-8.004, -5.714, -2.001], [-6.003, 1.308, -2.001], [-8.004, 0.0, -2.001], [-10.005, -4.406, -2.001], [-4.002, -5.714, -2.001], [-2.001, 1.308, -2.001], [-4.002, 0.0, -2.001], [-6.003, -4.406, -2.001], [0.0, 0.0, -2.001], [-2.001, -4.406, -2.001], [-8.004, -7.021, 0.0], [-6.003, 2.857, 0.0], [-8.004, -1.308, 0.0], [-10.005, -2.857, 0.0], [-4.002, -7.021, 0.0], [-6.003, -8.57, 0.0], [-4.002, -1.308, 0.0], [-6.003, -2.857, 0.0], [-8.004, 4.406, 0.0], [-2.001, -2.857, 0.0], [-8.004, -5.714, 2.001], [-6.003, 1.308, 2.001], [-8.004, 0.0, 2.001], [-10.005, -4.406, 2.001], [-4.002, -5.714, 2.001], [-2.001, 1.308, 2.001], [-4.002, 0.0, 2.001], [-6.003, -4.406, 2.001], [0.0, 0.0, 2.001], [-2.001, -4.406, 2.001], [-8.004, -7.021, 4.002], [-6.003, 2.857, 4.002], [-8.004, -1.308, 4.002], [-10.005, -2.857, 4.002], [-4.002, -7.021, 4.002], [-6.003, -8.57, 4.002], [-4.002, -1.308, 4.002], [-6.003, -2.857, 4.002], [-8.004, 4.406, 4.002], [-2.001, -2.857, 4.002], [-8.004, -5.714, 6.003], [-6.003, 1.308, 6.003], [-8.004, 0.0, 6.003], [-10.005, -4.406, 6.003], [-4.002, -5.714, 6.003], [-2.001, 1.308, 6.003], [-4.002, 0.0, 6.003], [-6.003, -4.406, 6.003], [0.0, 0.0, 6.003], [-2.001, -4.406, 6.003], [-7.919, -1.381, 7.866], [-3.961, -7.02, 7.914], [-8.015, -7.048, 8.006], [-8.038, 4.452, 8.023], [-2.069, -2.795, 7.979], [-6.043, 2.852, 8.05], [-9.978, -2.851, 8.0], [-5.979, -8.551, 7.974], [-5.912, -2.946, 8.077], [-4.041, -1.248, 8.132], [-8.039, 0.131, 9.618], [-3.888, -5.831, 10.007], [-0.052, 0.048, 10.021], [-7.837, -5.852, 10.054], [-1.983, -4.257, 10.074], [-9.887, -4.436, 10.09], [-5.881, -4.52, 10.094], [-5.965, 1.376, 10.219], [-5.389, -9.348, 10.295], [-4.411, -1.064, 10.591], [-9.046, -1.043, 11.388], [-3.364, -8.236, 11.56], [-1.881, -1.878, 11.498], [-3.709, 1.785, 11.793], [-7.038, 2.91, 12.022], [-6.578, -0.381, 12.249], [-1.244, 0.674, 12.224], [-7.763, -7.103, 12.199], [-5.476, -3.489, 12.426], [-9.982, -5.69, 12.355], [-8.368, -3.174, 12.514], [-3.925, -6.093, 12.907], [-9.73, 1.106, 12.895], [-3.82, -9.788, 13.7], [-7.331, -5.346, 13.778], [-5.758, -7.5, 14.056], [-3.744, -1.496, 13.804], [-4.978, 0.946, 13.87], [-8.085, -0.616, 14.292], [-8.439, 4.283, 14.233], [-10.46, -1.818, 14.571], [-7.365, 1.634, 14.509], [-5.076, 3.486, 14.621], [-9.676, -4.443, 14.815], [-4.345, -4.648, 15.04], [-2.541, 1.158, 14.859], [-7.087, -2.833, 15.212], [-1.986, -3.261, 15.539], [-4.142, -9.258, 15.948], [-7.544, -5.784, 16.372], [-5.67, -0.095, 16.137], [-9.04, 0.046, 16.506], [-10.869, -5.79, 16.638], [-4.554, -2.463, 16.63], [-6.644, -8.342, 16.697], [-7.553, 2.679, 17.068], [-9.51, -3.035, 17.459], [-2.241, -0.985, 16.984], [-4.236, -6.862, 17.248], [-7.115, -1.72, 17.882], [-9.197, -7.574, 17.7], [-2.783, -3.984, 18.348], [-4.816, -9.809, 18.587], [-4.059, 1.524, 18.356], [-6.004, -4.147, 18.36], [-9.682, -0.828, 18.982], [-7.784, 4.665, 18.884], [-4.695, -1.45, 19.26], [-6.737, -7.163, 19.326], [-7.28, 0.541, 19.343], [-9.364, -5.314, 19.51], [-4.226, -5.769, 19.84], [-2.34, -0.252, 19.773], [-7.823, -2.478, 20.562], [-5.921, 3.146, 20.484], [-1.126, -2.601, 20.541], [-3.114, -8.286, 20.508], [-6.84, -4.934, 20.908], [-4.896, 0.662, 20.904], [-9.76, 0.168, 21.54], [-11.91, -5.457, 21.564], [-4.43, -3.606, 21.488], [-6.533, -9.33, 21.456], [-9.372, -4.157, 21.999], [-7.426, 1.393, 22.064], [-5.14, -6.643, 22.196], [-2.991, -0.873, 22.391], [-6.243, -0.892, 22.813], [-8.37, -6.693, 22.502]]}}, {"contact_face": "(310)", "contact_strains_percent": [1.0, -2.5], "area_angstrom2": 114.3, "formula": "Ga35In34P70Rh24Zr52", "electron_barrier_eV": 0.75, "hole_barrier_eV": 0.98, "interface_energy_J_per_m2": -0.17, "k_mesh": [6, 2, 1], "largest_force_eV_per_angstrom": 0.032, "relaxation_settled": true, "thickest_mixed_layer_angstrom": 3.2, "contact_atoms": 76, "contact_atoms_over_3.6_angstrom_from_the_semiconductors": 37, "structure_from_the_learned_potential": {"lattice_angstrom": [[0.0, 5.714, 0.0], [-20.01, 0.0, 0.0], [-3.257, 2.668, 40.324]], "species": ["Zr", "Zr", "Zr", "Rh", "Rh", "Rh", "Zr", "Rh", "Zr", "Zr", "Zr", "Zr", "Zr", "Zr", "Zr", "Zr", "Rh", "Rh", "Rh", "Rh", "Zr", "Zr", "P", "P", "Zr", "Zr", "In", "In", "P", "P", "In", "P", "In", "Zr", "Zr", "P", "P", "P", "P", "Ga", "Ga", "Ga", "Ga", "P", "Ga", "In", "In", "In", "In", "P", "In", "P", "P", "P", "P", "Ga", "P", "Ga", "P", "Ga", "P", "Ga", "P", "Ga", "P", "P", "In", "P", "In", "P", "In", "P", "In", "P", "In", "Ga", "P", "Ga", "P", "Ga", "P", "Ga", "P", "Ga", "P", "P", "In", "P", "In", "P", "In", "P", "In", "P", "In", "Ga", "P", "Ga", "P", "Ga", "P", "Ga", "P", "Ga", "P", "P", "In", "P", "In", "P", "In", "P", "In", "P", "In", "Ga", "P", "Ga", "P", "Ga", "P", "Ga", "P", "Ga", "P", "P", "P", "P", "P", "P", "In", "In", "In", "In", "In", "Ga", "Ga", "Ga", "Ga", "P", "P", "Ga", "P", "P", "P", "P", "P", "P", "In", "P", "In", "P", "In", "In", "In", "Zr", "Zr", "Zr", "Ga", "P", "Ga", "P", "P", "Ga", "Ga", "Zr", "P", "Ga", "Zr", "Zr", "Rh", "Rh", "Rh", "Zr", "Rh", "P", "Zr", "Zr", "Zr", "Zr", "Zr", "Zr", "Zr", "Rh", "Rh", "Rh", "Rh", "Zr", "Zr", "Zr", "Zr", "Zr", "Zr", "Zr", "Zr", "Rh", "Rh", "Rh", "Rh", "Zr", "Zr", "Zr", "Zr", "Zr", "Zr", "Zr", "Zr", "Rh", "Rh", "Rh", "Rh", "Zr", "Zr", "Zr", "Zr"], "cartesian_positions_angstrom": [[-18.029, 2.105, -16.784], [-7.962, 4.972, -16.204], [-11.289, 5.051, -16.462], [-13.674, 3.642, -16.347], [-13.666, 0.789, -16.343], [-3.621, 3.47, -15.888], [-1.272, 2.066, -15.954], [-3.619, 0.644, -15.87], [-16.104, 5.036, -16.323], [-19.381, 4.96, -16.115], [-9.336, 2.136, -15.615], [-5.892, 2.057, -15.482], [-12.14, 2.311, -14.556], [-15.557, 2.203, -14.69], [-2.04, 4.9, -14.253], [-5.317, 4.908, -13.937], [-17.991, 3.495, -14.334], [-17.998, 0.72, -14.323], [-7.657, 3.504, -13.869], [-7.677, 0.594, -13.866], [-13.605, 5.177, -13.927], [-10.215, 5.023, -13.688], [-16.131, 5.031, -13.773], [-19.748, 4.903, -13.285], [-3.055, 2.008, -12.931], [0.072, 1.944, -12.712], [-5.955, 2.096, -12.384], [-9.741, 2.177, -12.492], [-3.467, 4.651, -12.05], [-8.228, 4.844, -12.064], [-13.922, 2.271, -12.128], [-12.069, 4.21, -12.038], [-16.9, 1.994, -11.943], [-17.704, 4.862, -11.751], [-0.989, 4.764, -10.917], [-1.968, 1.612, -10.464], [-19.019, 3.052, -10.552], [-9.932, 1.298, -10.086], [-5.964, 1.31, -9.988], [-3.917, 5.847, -9.982], [-15.776, 5.537, -9.981], [-11.848, 5.565, -9.981], [-7.947, 5.699, -9.886], [-13.823, 1.159, -9.895], [-18.695, 0.75, -9.77], [-1.918, 2.822, -8.059], [-9.974, 2.804, -8.039], [-5.923, 2.894, -8.002], [-13.962, 2.841, -7.992], [-3.913, 4.442, -8.031], [-18.142, 2.938, -7.962], [-7.977, 4.36, -7.964], [-11.944, 4.359, -7.962], [-16.004, 4.345, -7.936], [-0.073, 4.596, -8.083], [-16.008, 0.0, -6.003], [-18.009, 1.308, -6.003], [-12.006, 0.0, -6.003], [-14.007, 1.308, -6.003], [-8.004, 0.0, -6.003], [-10.005, 1.308, -6.003], [-4.002, 0.0, -6.003], [-6.003, 1.308, -6.003], [0.0, 0.0, -6.003], [-2.001, 1.308, -6.003], [-16.008, 4.406, -4.002], [-18.009, 2.857, -4.002], [-12.006, 4.406, -4.002], [-14.007, 2.857, -4.002], [-8.004, 4.406, -4.002], [-10.005, 2.857, -4.002], [-4.002, 4.406, -4.002], [-6.003, 2.857, -4.002], [0.0, 4.406, -4.002], [-2.001, 2.857, -4.002], [-16.008, 0.0, -2.001], [-18.009, 1.308, -2.001], [-12.006, 0.0, -2.001], [-14.007, 1.308, -2.001], [-8.004, 0.0, -2.001], [-10.005, 1.308, -2.001], [-4.002, 0.0, -2.001], [-6.003, 1.308, -2.001], [0.0, 0.0, -2.001], [-2.001, 1.308, -2.001], [-16.008, 4.406, 0.0], [-18.009, 2.857, 0.0], [-12.006, 4.406, 0.0], [-14.007, 2.857, 0.0], [-8.004, 4.406, 0.0], [-10.005, 2.857, 0.0], [-4.002, 4.406, 0.0], [-6.003, 2.857, 0.0], [0.0, 4.406, 0.0], [-2.001, 2.857, 0.0], [-16.008, 0.0, 2.001], [-18.009, 1.308, 2.001], [-12.006, 0.0, 2.001], [-14.007, 1.308, 2.001], [-8.004, 0.0, 2.001], [-10.005, 1.308, 2.001], [-4.002, 0.0, 2.001], [-6.003, 1.308, 2.001], [0.0, 0.0, 2.001], [-2.001, 1.308, 2.001], [-16.008, 4.406, 4.002], [-18.009, 2.857, 4.002], [-12.006, 4.406, 4.002], [-14.007, 2.857, 4.002], [-8.004, 4.406, 4.002], [-10.005, 2.857, 4.002], [-4.002, 4.406, 4.002], [-6.003, 2.857, 4.002], [0.0, 4.406, 4.002], [-2.001, 2.857, 4.002], [-16.008, 0.0, 6.003], [-18.009, 1.308, 6.003], [-12.006, 0.0, 6.003], [-14.007, 1.308, 6.003], [-8.004, 0.0, 6.003], [-10.005, 1.308, 6.003], [-4.002, 0.0, 6.003], [-6.003, 1.308, 6.003], [0.0, 0.0, 6.003], [-2.001, 1.308, 6.003], [-4.04, 4.413, 7.935], [-15.993, 4.397, 7.951], [-0.0, 4.36, 7.967], [-11.971, 4.357, 7.974], [-8.052, 4.394, 8.03], [-2.041, 2.873, 7.987], [-17.976, 2.861, 7.992], [-13.998, 2.838, 8.042], [-6.057, 2.862, 8.037], [-9.999, 2.771, 8.078], [-4.114, 5.773, 9.85], [-19.924, 5.7, 9.886], [-11.974, 5.653, 9.936], [-16.017, 5.657, 9.944], [-17.988, 1.297, 9.986], [-1.974, 1.236, 9.997], [-7.99, 5.648, 10.04], [-13.976, 1.2, 10.027], [-6.089, 1.348, 10.092], [-9.987, 1.266, 10.175], [-15.9, 3.998, 11.608], [-4.065, 4.22, 11.547], [-12.135, 4.268, 11.86], [-1.844, 3.069, 11.812], [-19.952, 4.725, 12.036], [-18.382, 2.538, 12.148], [-7.701, 4.57, 12.217], [-13.995, 2.362, 12.298], [-10.003, 2.726, 12.342], [-6.703, 2.154, 12.504], [-2.411, 0.279, 12.687], [-14.253, 5.181, 13.459], [-5.358, 4.873, 13.635], [-16.646, 3.764, 13.822], [-4.481, 1.648, 13.822], [-11.295, 4.819, 13.993], [-0.63, 1.825, 13.892], [-16.423, 0.722, 13.989], [-19.075, 4.771, 14.563], [-8.972, 1.467, 14.611], [-8.522, 4.235, 14.737], [-12.404, 1.064, 14.994], [-2.83, 4.555, 14.985], [-18.3, 1.96, 15.189], [-14.724, 2.137, 15.389], [-11.114, 2.895, 15.637], [-0.918, 0.388, 15.676], [-0.832, 3.246, 15.731], [-6.446, 1.718, 15.748], [-10.409, 5.807, 16.152], [-6.19, 4.577, 15.996], [-3.188, 1.812, 16.078], [-16.312, 4.945, 16.237], [-13.079, 4.723, 16.467], [-9.23, 2.007, 17.578], [-19.194, 4.787, 17.47], [-12.425, 1.827, 17.771], [-2.534, 4.662, 17.716], [-4.986, 3.293, 17.683], [-4.942, 0.387, 17.745], [-14.807, 3.373, 18.058], [-14.843, 0.561, 18.065], [-7.549, 4.855, 18.126], [-0.543, 1.905, 18.07], [-17.157, 2.022, 18.126], [-10.57, 4.778, 18.565], [-16.52, 4.853, 19.662], [-6.496, 1.923, 19.417], [-13.182, 4.805, 19.862], [-3.285, 1.857, 19.531], [-18.894, 3.378, 19.824], [-8.677, 0.513, 20.227], [-18.883, 0.528, 19.805], [-8.649, 3.362, 20.228], [-11.076, 1.915, 20.475], [-1.302, 4.767, 20.305], [-14.422, 1.955, 20.468], [-4.676, 4.733, 20.179], [-0.72, 1.904, 21.461], [-10.412, 4.767, 21.906], [-17.238, 1.989, 21.566], [-7.143, 4.765, 22.005], [-3.24, 0.424, 22.027], [-12.723, 3.374, 22.246], [-3.235, 3.36, 22.013], [-12.714, 0.523, 22.258], [-15.154, 4.858, 22.449], [-5.391, 1.892, 22.531], [-18.618, 4.848, 22.246], [-8.525, 1.914, 22.654]]}, "structure_relaxed_in_r2scan": {"lattice_angstrom": [[0.0, 5.714, 0.0], [-20.01, 0.0, 0.0], [-3.21, 2.615, 40.301]], "species": ["Zr", "Zr", "Zr", "Rh", "Rh", "Rh", "Zr", "Rh", "Zr", "Zr", "Zr", "Zr", "Zr", "Zr", "Zr", "Zr", "Rh", "Rh", "Rh", "Rh", "Zr", "Zr", "P", "P", "Zr", "Zr", "In", "In", "P", "P", "In", "P", "In", "Zr", "Zr", "P", "P", "P", "P", "Ga", "Ga", "Ga", "Ga", "P", "Ga", "In", "In", "In", "In", "P", "In", "P", "P", "P", "P", "Ga", "P", "Ga", "P", "Ga", "P", "Ga", "P", "Ga", "P", "P", "In", "P", "In", "P", "In", "P", "In", "P", "In", "Ga", "P", "Ga", "P", "Ga", "P", "Ga", "P", "Ga", "P", "P", "In", "P", "In", "P", "In", "P", "In", "P", "In", "Ga", "P", "Ga", "P", "Ga", "P", "Ga", "P", "Ga", "P", "P", "In", "P", "In", "P", "In", "P", "In", "P", "In", "Ga", "P", "Ga", "P", "Ga", "P", "Ga", "P", "Ga", "P", "P", "P", "P", "P", "P", "In", "In", "In", "In", "In", "Ga", "Ga", "Ga", "Ga", "P", "P", "Ga", "P", "P", "P", "P", "P", "P", "In", "P", "In", "P", "In", "In", "In", "Zr", "Zr", "Zr", "Ga", "P", "Ga", "P", "P", "Ga", "Ga", "Zr", "P", "Ga", "Zr", "Zr", "Rh", "Rh", "Rh", "Zr", "Rh", "P", "Zr", "Zr", "Zr", "Zr", "Zr", "Zr", "Zr", "Rh", "Rh", "Rh", "Rh", "Zr", "Zr", "Zr", "Zr", "Zr", "Zr", "Zr", "Zr", "Rh", "Rh", "Rh", "Rh", "Zr", "Zr", "Zr", "Zr", "Zr", "Zr", "Zr", "Zr", "Rh", "Rh", "Rh", "Rh", "Zr", "Zr", "Zr", "Zr"], "cartesian_positions_angstrom": [[-18.103, 2.144, -16.815], [-8.015, 4.96, -16.215], [-11.331, 5.074, -16.424], [-13.72, 3.659, -16.344], [-13.726, 0.84, -16.354], [-3.642, 3.529, -15.832], [-1.333, 2.134, -15.951], [-3.665, 0.69, -15.848], [-16.157, 5.147, -16.319], [-19.392, 5.014, -16.055], [-9.393, 2.121, -15.677], [-5.907, 2.088, -15.417], [-12.157, 2.396, -14.589], [-15.572, 2.303, -14.686], [-2.094, 5.022, -14.215], [-5.306, 4.918, -13.904], [-18.052, 3.48, -14.274], [-17.961, 0.756, -14.252], [-7.716, 3.506, -13.848], [-7.718, 0.63, -13.881], [-13.561, 5.269, -13.935], [-10.213, 5.004, -13.726], [-16.111, 5.047, -13.793], [-19.782, 4.876, -13.26], [-3.121, 2.127, -12.95], [0.011, 1.912, -12.711], [-6.035, 2.099, -12.358], [-9.757, 2.15, -12.507], [-3.506, 4.672, -12.017], [-8.18, 4.888, -12.083], [-13.916, 2.319, -12.128], [-12.066, 4.245, -12.021], [-16.919, 1.968, -11.905], [-17.673, 4.822, -11.774], [-1.038, 4.676, -10.913], [-1.998, 1.647, -10.513], [-19.067, 3.045, -10.549], [-9.918, 1.292, -10.088], [-5.967, 1.332, -9.962], [-3.921, 5.857, -9.971], [-15.695, 5.501, -10.039], [-11.836, 5.572, -9.972], [-7.931, 5.713, -9.878], [-13.794, 1.183, -9.899], [-18.846, 0.703, -9.827], [-1.942, 2.813, -8.072], [-9.985, 2.799, -8.047], [-5.937, 2.914, -7.989], [-13.966, 2.846, -7.995], [-3.918, 4.45, -8.018], [-18.115, 2.917, -7.986], [-7.992, 4.365, -7.959], [-11.948, 4.362, -7.952], [-16.001, 4.356, -7.955], [-0.073, 4.55, -8.055], [-16.008, 0.0, -6.003], [-18.009, 1.308, -6.003], [-12.006, 0.0, -6.003], [-14.007, 1.308, -6.003], [-8.004, 0.0, -6.003], [-10.005, 1.308, -6.003], [-4.002, 0.0, -6.003], [-6.003, 1.308, -6.003], [0.0, 0.0, -6.003], [-2.001, 1.308, -6.003], [-16.008, 4.406, -4.002], [-18.009, 2.857, -4.002], [-12.006, 4.406, -4.002], [-14.007, 2.857, -4.002], [-8.004, 4.406, -4.002], [-10.005, 2.857, -4.002], [-4.002, 4.406, -4.002], [-6.003, 2.857, -4.002], [0.0, 4.406, -4.002], [-2.001, 2.857, -4.002], [-16.008, 0.0, -2.001], [-18.009, 1.308, -2.001], [-12.006, 0.0, -2.001], [-14.007, 1.308, -2.001], [-8.004, 0.0, -2.001], [-10.005, 1.308, -2.001], [-4.002, 0.0, -2.001], [-6.003, 1.308, -2.001], [0.0, 0.0, -2.001], [-2.001, 1.308, -2.001], [-16.008, 4.406, 0.0], [-18.009, 2.857, 0.0], [-12.006, 4.406, 0.0], [-14.007, 2.857, 0.0], [-8.004, 4.406, 0.0], [-10.005, 2.857, 0.0], [-4.002, 4.406, 0.0], [-6.003, 2.857, 0.0], [0.0, 4.406, 0.0], [-2.001, 2.857, 0.0], [-16.008, 0.0, 2.001], [-18.009, 1.308, 2.001], [-12.006, 0.0, 2.001], [-14.007, 1.308, 2.001], [-8.004, 0.0, 2.001], [-10.005, 1.308, 2.001], [-4.002, 0.0, 2.001], [-6.003, 1.308, 2.001], [0.0, 0.0, 2.001], [-2.001, 1.308, 2.001], [-16.008, 4.406, 4.002], [-18.009, 2.857, 4.002], [-12.006, 4.406, 4.002], [-14.007, 2.857, 4.002], [-8.004, 4.406, 4.002], [-10.005, 2.857, 4.002], [-4.002, 4.406, 4.002], [-6.003, 2.857, 4.002], [0.0, 4.406, 4.002], [-2.001, 2.857, 4.002], [-16.008, 0.0, 6.003], [-18.009, 1.308, 6.003], [-12.006, 0.0, 6.003], [-14.007, 1.308, 6.003], [-8.004, 0.0, 6.003], [-10.005, 1.308, 6.003], [-4.002, 0.0, 6.003], [-6.003, 1.308, 6.003], [0.0, 0.0, 6.003], [-2.001, 1.308, 6.003], [-4.039, 4.408, 7.928], [-15.995, 4.397, 7.956], [0.004, 4.362, 7.965], [-11.966, 4.363, 7.966], [-8.041, 4.407, 8.024], [-2.034, 2.872, 8.005], [-17.979, 2.847, 8.019], [-13.995, 2.844, 8.048], [-6.054, 2.859, 8.051], [-9.983, 2.787, 8.071], [-4.103, 5.772, 9.852], [-19.956, 5.702, 9.9], [-11.937, 5.675, 9.929], [-15.991, 5.646, 9.971], [-17.985, 1.277, 10.016], [-1.985, 1.26, 10.004], [-7.98, 5.655, 10.055], [-13.954, 1.202, 10.006], [-6.08, 1.354, 10.096], [-9.968, 1.304, 10.167], [-15.877, 3.978, 11.629], [-4.08, 4.217, 11.541], [-12.101, 4.308, 11.864], [-1.898, 3.041, 11.89], [-19.985, 4.672, 12.024], [-18.393, 2.513, 12.18], [-7.705, 4.571, 12.248], [-13.908, 2.385, 12.258], [-9.911, 2.82, 12.312], [-6.77, 2.074, 12.538], [-2.495, 0.277, 12.81], [-14.254, 5.208, 13.451], [-5.422, 4.839, 13.658], [-16.64, 3.749, 13.856], [-4.524, 1.638, 13.867], [-11.393, 4.755, 14.057], [-0.625, 1.754, 13.934], [-16.425, 0.761, 14.048], [-19.178, 4.77, 14.472], [-8.922, 1.52, 14.617], [-8.514, 4.289, 14.886], [-12.349, 1.12, 15.071], [-2.863, 4.456, 14.993], [-18.341, 1.992, 15.258], [-14.642, 2.152, 15.424], [-10.929, 2.934, 15.708], [-0.949, 0.361, 15.712], [-0.83, 3.244, 15.713], [-6.419, 1.727, 15.796], [-10.392, 5.868, 16.12], [-6.154, 4.629, 16.039], [-3.188, 1.728, 16.119], [-16.276, 4.974, 16.275], [-13.071, 4.743, 16.462], [-9.106, 1.902, 17.696], [-19.129, 4.779, 17.504], [-12.309, 1.853, 17.815], [-2.509, 4.63, 17.738], [-5.051, 3.239, 17.701], [-4.96, 0.315, 17.71], [-14.798, 3.346, 18.044], [-14.812, 0.535, 18.034], [-7.508, 4.713, 18.226], [-0.572, 1.903, 18.127], [-17.187, 2.014, 18.151], [-10.531, 4.659, 18.485], [-16.49, 4.84, 19.626], [-6.438, 1.815, 19.46], [-13.136, 4.783, 19.844], [-3.233, 1.856, 19.575], [-18.869, 3.382, 19.824], [-8.664, 0.42, 20.249], [-18.865, 0.535, 19.797], [-8.603, 3.269, 20.275], [-11.065, 1.857, 20.555], [-1.295, 4.769, 20.237], [-14.391, 1.926, 20.397], [-4.568, 4.71, 20.177], [-0.748, 1.908, 21.474], [-10.435, 4.713, 21.929], [-17.278, 1.96, 21.587], [-7.166, 4.729, 22.017], [-3.259, 0.445, 22.109], [-12.8, 3.322, 22.24], [-3.274, 3.372, 22.117], [-12.786, 0.47, 22.256], [-15.2, 4.824, 22.42], [-5.41, 1.884, 22.576], [-18.626, 4.851, 22.196], [-8.531, 1.856, 22.635]]}}], "notes_on_the_results": {"notes": ["in all of its cells the two crystals have mixed, so the interface isn't abrupt: the barrier there is that of the mixed layer found, and not of the contact's own crystal and face, and the interface energy includes the heat of that reaction, as far as this thin cell and short search let it go", "the search could add or remove atoms at the chemical potentials given, as if from a reservoir, and the interface energy includes what that gained; had the two crystals been their only source, with pure elements left over or the alloy's proportions shifted, the same cells would give −0.28 J/m², or less if those elements reacted in turn"]}, "run_times": ["structure search with the learned potential PET-MAD, 4 runs (207 to 222 atoms): 737 to 1,237 s each on 16 vCPUs (AMD EPYC).", "r²SCAN relaxation in our DFT code, 4 runs (207 to 222 atoms): 264 to 765 s each on 60 vCPUs (AMD EPYC, Intel Xeon).", "r²SCAN single point in our DFT code (216 atoms): 743 s on 60 vCPUs (AMD EPYC).", "r²SCAN single point in our DFT code, 3 runs (207 to 222 atoms): 206 to 253 s each on 60 vCPUs (AMD EPYC)."]}